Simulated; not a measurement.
{"formula": "NaPbGaF6", "space_group": "P312", "property": "band gap", "method": {"name": "HSE06, without phonons or spin–orbit coupling, but for the values that name the coupling", "program": "dft", "known_error": "In our tests on ten halides of Tl or Pb, HSE06 without spin–orbit coupling missed the measured gap by 0.3 eV on average, either way."}, "notes": ["HSE06's band edges were sought on its k-mesh, at points where the ground state's bands lie at or near their edges, and where its own levels pointed to a narrower gap. So a place that symmetry doesn't fix is usually taken from those bands, and is only rough.", "The change that spin–orbit coupling makes to the gap is from HSE06 made self-consistent with it.", "In our tests on five halides of Tl or Pb, HSE06's gap with the coupling was 0.4 to 1.0 eV narrower than the measured one.", "Coordinates of k are in the reciprocal axes of the conventional cell."], "values": {"band_gap_eV": 6.25, "gap_type": "indirect", "valence_top_at": "near k = (0.33, 0.33, 0.21)", "conduction_bottom_at": "A", "least_direct_gap_eV": 6.49, "least_direct_gap_at": "A", "band_gap_with_spin_orbit_eV": 5.76, "gap_type_with_spin_orbit": "indirect, but nearly direct", "least_direct_gap_with_spin_orbit_eV": 5.78}, "structure": {"cell": {"a": 5.51, "c": 5.064}, "sites": [["Na", "1a", 0, 0, 0], ["Pb", "1d", "1/3", "2/3", 0.5], ["Ga", "1e", "2/3", "1/3", 0], ["F", "6l", 0.3801, 0.0521, 0.7871]], "relaxed_in": "r²SCAN", "starting_structure": "a calculated one from the Alexandria database"}, "ground_state": {"method": "r²SCAN", "program": "dft", "energy_above_hull_meV_per_atom": 16, "band_gap_eV": 5.32, "band_gap_with_spin_orbit_eV": 4.83, "magnetic_order": "none"}, "run_times": {"this_property": ["HSE06 single point with band energies, 2 runs (9 atoms, bands at 2 k-points): 18 s (36 k-points) and 20 s (4×4×4 k-mesh) on 16 vCPUs (Intel Xeon).", "HSE06+SOC single point with band energies (9 atoms, 36 k-points, bands at 2 k-points): 2.8 min on 16 vCPUs (Intel Xeon).", "Together these used 54 vCPU-minutes."]}}